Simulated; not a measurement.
{"formula": "C15H11N3O3", "space_group": "Cc", "property": "relaxed structure and formation energy", "method": {"name": "r²SCAN+rVV10", "program": "dft", "known_error": "On molecular and organic crystals with hydrogen in our tests, none with a Hubbard U, it put 14 formation energies 0.1 eV per atom below their measured enthalpies, and made volumes 5% too small, on average. Its competing phases and elements may have used any of our builds. Put on one zero, their energies agreed within 0.13 meV per atom in nine of ten, but about one magnetic run in fifty ended in another state."}, "notes": ["The hull is built from a list of measured and predicted phases of these elements, in the same method. Most of those were relaxed by a learned potential and then loosely by DFT, which in a few left the potential's cell as it was.", "The formation energy leaves out zero-point energy, which matters with so much hydrogen, and in our tests those of compounds rich in N–H bonds lay 0.06 to 0.19 eV per atom below their measured enthalpies.", "The cohesive energy is relative to free atoms, and not to free molecules.", "An organic compound can lie far above the hull and still keep, since its bonds change only over high barriers.", "The groups are judged by their atoms' distances, and leave out bonds to metals.", "A label such as C1 counts that element's sites, in the structure's order.", "The formation energy is relative to graphite, H₂ molecules, O₂ molecules and N₂ molecules.", "Our list of phases has no other structure of this formula, so none was compared."], "caution": "Some of these results are doubtful; see the notes after them.", "values": {"formation_energy_eV_per_atom": -0.043, "energy_above_hull_meV_per_atom": 355, "cohesive_energy_eV_per_atom": 5.18, "band_gap_eV": 1.96, "gap_is_direct": true, "least_direct_gap_eV": 1.96, "density_g_per_cm3": 1.52, "volume_Å3_per_atom": 9.63, "magnetic_order": "none", "covalent_groups_of_non_metals_per_formula_unit": {"C15H11N3O3": 1}, "dimensions_of_bonding": 0, "is_polar": true, "nearest_neighbours_Å": {"H–N": 1.02, "C–H": 1.07, "C–C": 1.21, "O–N": 1.23, "C–O": 1.24, "C–N": 1.36}, "neighbours": {"C1, C3, C4, C7, C10, C12, C13 and C15": "1 H at 1.08 Å and 2 C at 1.38 to 1.40 Å (C–C–C 119 to 121°)", "C2": "3 C (2 at 1.40 and 1 at 1.42 Å)", "C5": "2 C at 1.21 and 1.42 Å (178° apart)", "C6, C11 and C14": "1 N at 1.39 to 1.45 Å and 2 C at 1.39 to 1.40 Å", "C8": "1 H at 1.07 Å and 1 C at 1.21 Å", "C9": "1 O at 1.24 Å and 2 N at 1.36 and 1.37 Å", "H1, H2, H4, H5, H6, H8, H9, H10 and H11": "1 C at 1.07 to 1.08 Å", "H3 and H7": "1 N at 1.02 Å, facing 1 O at 1.95 to 2.00 Å (N–H···O 146 to 152°)", "O1": "1 C at 1.24 Å", "O2 and O3": "1 N at 1.23 to 1.24 Å", "N1 and N2": "1 H at 1.02 Å and 2 C at 1.36 to 1.41 Å (C–N–C 124 to 125°)", "N3": "2 O at 1.23 and 1.24 Å (123° apart) and 1 C at 1.45 Å"}, "lowest_mixture_of_other_formulas": [{"formula": "C", "share_of_atoms": 0.438}, {"formula": "NH4CH2O2N", "space_group": "Ibam", "share_of_atoms": 0.344, "formation_energy_eV_per_atom": -0.731, "structure_is_from": "the Materials Project"}, {"formula": "NH3·H2O", "space_group": "Pbca", "share_of_atoms": 0.219, "formation_energy_eV_per_atom": -0.675}], "energy_above_that_mixture_meV_per_atom": 355}, "structure": {"cell": {"a": 13.214, "b": 4.643, "c": 20.288, "beta": 98.03}, "sites": [["C", "4a", 0, 0.0538, 0], ["C", "4a", 0.0054, 0.2184, 0.7815], ["C", "4a", 0.0287, 0.4503, 0.8252], ["C", "4a", 0.0539, 0.4034, 0.5869], ["C", "4a", 0.0815, 0.1109, 0.7451], ["C", "4a", 0.0974, 0.0697, 0.5043], ["C", "4a", 0.1243, 0.297, 0.5487], ["C", "4a", 0.1488, 0.0269, 0.7153], ["C", "4a", 0.2294, 0.1158, 0.4312], ["C", "4a", 0.3351, 0.2964, 0.3128], ["C", "4a", 0.36, 0.07, 0.3573], ["C", "4a", 0.407, 0.4012, 0.2753], ["C", "4a", 0.4295, 0.4477, 0.0379], ["C", "4a", 0.4568, 0.2179, 0.0805], ["C", "4a", 0.4569, 0.0543, 0.8626], ["H", "4a", 0.0738, 0.4243, 0.1223], ["H", "4a", 0.1035, 0.5483, 0.8296], ["H", "4a", 0.1585, 0.2581, 0.9527], ["H", "4a", 0.2004, 0.3873, 0.5546], ["H", "4a", 0.2072, 0.0445, 0.1875], ["H", "4a", 0.2592, 0.3886, 0.3065], ["H", "4a", 0.2911, 0.2621, 0.9044], ["H", "4a", 0.3533, 0.5359, 0.0335], ["H", "4a", 0.3872, 0.4229, 0.7409], ["H", "4a", 0.4755, 0.2332, 0.8964], ["H", "4a", 0.4797, 0.2716, 0.4652], ["O", "4a", 0.2314, 0.3821, 0.4331], ["O", "4a", 0.2979, 0.2242, 0.1149], ["O", "4a", 0.4041, 0.1115, 0.6532], ["N", "4a", 0.1651, 0.0449, 0.9643], ["N", "4a", 0.2897, 0.0453, 0.8965], ["N", "4a", 0.3817, 0.1029, 0.1189]], "relaxed_in": "r²SCAN+rVV10", "before_relaxation": {"source": "a measured one from the Crystallography Open Database", "space_group": "Cc", "cell": {"a": 13.422, "b": 4.651, "c": 21.261, "beta": 94.97}, "sites": [["C", "4a", 0, 0.018, 0], ["C", "4a", 0.0021, 0.2044, 0.7856], ["C", "4a", 0.0251, 0.4213, 0.8296], ["C", "4a", 0.0488, 0.4043, 0.5874], ["C", "4a", 0.0782, 0.1011, 0.7473], ["C", "4a", 0.0951, 0.0937, 0.5055], ["C", "4a", 0.1198, 0.3039, 0.5491], ["C", "4a", 0.1423, 0.0191, 0.7182], ["C", "4a", 0.2278, 0.1375, 0.4335], ["C", "4a", 0.3344, 0.3062, 0.3167], ["C", "4a", 0.3581, 0.0913, 0.3606], ["C", "4a", 0.4062, 0.4069, 0.28], ["C", "4a", 0.4286, 0.4155, 0.0379], ["C", "4a", 0.4542, 0.2076, 0.0806], ["C", "4a", 0.4554, 0.0214, 0.8673], ["H", "4a", 0.0654, 0.4541, 0.1174], ["H", "4a", 0.0892, 0.4992, 0.8334], ["H", "4a", 0.1697, 0.2063, 0.9645], ["H", "4a", 0.1842, 0.3796, 0.553], ["H", "4a", 0.1933, 0.0463, 0.1949], ["H", "4a", 0.27, 0.3818, 0.312], ["H", "4a", 0.2831, 0.206, 0.9019], ["H", "4a", 0.3639, 0.4891, 0.0339], ["H", "4a", 0.3901, 0.4474, 0.751], ["H", "4a", 0.4723, 0.1634, 0.8971], ["H", "4a", 0.4834, 0.3373, 0.4708], ["O", "4a", 0.2289, 0.4003, 0.4343], ["O", "4a", 0.2975, 0.2186, 0.1161], ["O", "4a", 0.4004, 0.0957, 0.6557], ["N", "4a", 0.1656, 0.0222, 0.967], ["N", "4a", 0.2879, 0.022, 0.8996], ["N", "4a", 0.3785, 0.1006, 0.1198]]}}, "measured": ["Measured at an unlisted temperature: a = 13.422 Å, b = 4.651 Å, c = 21.261 Å and β = 94.97° (George et al., Chemical communications (Cambridge, England), 2004; COD 7102641). The relaxed volume is 6.8% smaller. In the measured cell, the relaxed fractional coordinates put every atom but H within 0.18 Å of its measured place, and every H within 0.36 Å. A measured place of H is often rough, above all where it was found with X-rays, which hardly see H and put it too near the atom that it is bonded to. One C atom's 2 nearest C in the measured crystal lie at a mean of 1.36 Å, and in the relaxed one the same atoms lie at a mean of 1.39 Å. Either the calculation or the measurement may be at fault, since published coordinates are often much less sure than the cell."], "notes_on_the_results": {"notes": ["DFT reaches this structure both by itself and after a learned potential has taken the relaxation's first steps. No distortion of lower symmetry was looked for, except any that an order of spins or orbitals brings, so the crystal may be unstable against one.", "Its volume ends 7% smaller than in the measured structure from which it began. The calculation leaves out thermal and zero-point expansion.", "The strongest bonds, judged by their lengths, form separate C₁₅H₁₁O₃N₃ groups, and the shortest contact between those is H–O at 1.95 Å. Between atoms other than H it is O–N at 2.89 Å.", "No moments survive from a start with parallel spins.", "The band gap is direct, at the zone-boundary point k = (0.5, 0.5, −0.5). The valence bands are as high at a point near k = (0.08, 0.53, 0), to within 0.01 eV. Here k is in the reciprocal axes of the conventional cell.", "In our tests on crystals of molecules, so narrow a gap in r²SCAN+rVV10 was typically 25 to 40% narrower than HSE06's, which may itself be too narrow."]}, "run_times": {"relaxation_and_ground_state": ["The learned potential PET-MAD, first guess at the structure, which DFT may not use (64 atoms): 34 s on 4 vCPUs (Intel Xeon).", "r²SCAN+rVV10 single point, 2 runs (64 atoms, 15 k-points, spin-polarised): 18 to 32 s each on 16 vCPUs (Intel Xeon).", "r²SCAN+rVV10 relaxation, 5 runs (64 atoms): from 13 s (15 k-points, 2 steps) to 56 s (15 k-points, 12 steps) on 16 vCPUs (AMD EPYC), summing to 2.4 min.", "r²SCAN+rVV10 single point with band energies, 2 runs (64 atoms, 15 k-points): 19 s (bands at 26 k-points) and 42 s (bands at 49 k-points) on 16 vCPUs (AMD EPYC).", "Together these used 71 vCPU-minutes."]}}